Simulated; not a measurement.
{"formula": "RuSeS", "space_group": "Fdd2", "property": "orbital make-up of the electronic states", "method": {"name": "r²SCAN, with Löwdin's projections of the states", "program": "our DFT code", "known_error": "In our tests on 61 crystals, our DFT code and VASP agreed within 0.05 eV on a centre and 1 point on a share nine times in ten, but another choice of orbitals often changes a share by 10 to 60% of itself, and typically moves a centre by 0.1 eV, or by 0.3 for an early metal's d and 0.7 for a metal's p."}, "notes": ["Our DFT code projects the states on free atoms' orbitals, made orthogonal by Löwdin's method, and our own script averages over energy, so counts and shares are approximate.", "A shell's centre is the mean energy of the middle 80% of its filled states, over all its element's atoms, and its marks are the means around their 10% and 90% points. Its count includes its share of the bonds, so a formally empty shell has one too.", "Energies are from the valence-band top, and states are counted down to −12 eV, or −17 for Se 4p and S 3p. A shell may have gaps between its marks, so its centre is a mean and needn't be a level. Weight in a distant band can pull a mark far out, and the centre too.", "The shares of the highest filled and the lowest empty state are means over any states that are degenerate with them. Those within 0.3 eV can differ, since a flatter band nearby can outweigh that state.", "The rest of the states lies in shells that aren't named, such as most elements' outer s, or in no orbital, as between the atoms. Most metals' empty p shells aren't projected on, so their neighbours' counts and shares take in part of that weight.", "These states are calculated without spin–orbit coupling, which would split Se 4p."], "caution": "The crystal's structure or ground state is in some doubt; see the notes after the results.", "structure": {"cell": {"a": 9.493, "b": 11.652, "c": 7.342}, "sites": [["Ru", "16b", 0.0038, 0.244, 0], ["Se", "16b", 0.1021, 0.0652, 0.5001], ["S", "16b", 0.1026, 0.0585, 0.9997]], "relaxed_in": "r²SCAN", "starting_structure": "a calculated one from the Alexandria database"}, "values": {"filled_shells": {"Ru 4d": {"electrons_per_atom": 7.1, "centre_eV": -2.16, "lower_mark_eV": -5.5, "upper_mark_eV": -0.5}, "Se 4p": {"electrons_per_atom": 4.1, "centre_eV": -4.3, "lower_mark_eV": -6.9, "upper_mark_eV": -1.4}, "S 3p": {"electrons_per_atom": 4.2, "centre_eV": -4.41, "lower_mark_eV": -6.6, "upper_mark_eV": -1.5}}, "shares_within_0.3_eV_of_the_valence_band_top_percent": {"Ru 4d": 64, "Se 4p": 18, "S 3p": 15, "the rest": 4}, "shares_within_0.3_eV_of_the_conduction_band_bottom_percent": {"S 3p": 53, "Se 4p": 20, "Ru 4d": 16, "the rest": 10}, "shares_of_the_highest_filled_state_percent": {"Ru 4d": 43, "Se 4p": 28, "S 3p": 26, "the rest": 3}, "shares_of_the_lowest_empty_state_percent": {"S 3p": 60, "Se 4p": 30, "Ru 4d": 2, "the rest": 8}}, "ground_state": {"method": "r²SCAN", "program": "our DFT code", "energy_above_hull_meV_per_atom": 64, "magnetic_order": "none"}, "notes_on_the_results": {"notes": ["The remaining notes are on the crystal's structure and ground state.", "Another structure of this formula, one from the Materials Project in space group P2_13, lies 45 meV per atom below the crystal.", "At its size, the gap in r²SCAN is typically 20 to 40% too narrow, by our tests, and can be under half the real one."]}, "run_times": {"this_property": ["Our DFT code, r²SCAN single point with density of states (12 atoms, 6×6×6 k-mesh, 11×11×11 k-mesh for the density of states): 46 s on 16 vCPUs (AMD EPYC)."]}}